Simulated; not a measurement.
{"formula": "BaTiF6", "space_group": "R-3m", "property": "elastic stiffness", "method": {"name": "r²SCAN, from the stresses under strains of about 1% with the atoms relaxed, at 0 K", "program": "dft", "known_error": "In our tests of r²SCAN on semiconductors and insulators without moments, the bulk modulus was typically 6% from the measured one (167 crystals), and the shear modulus 4%, mostly too high (57)."}, "notes": ["The constants are the independent ones, in Voigt's notation, with x along a and y in the plane of a and b.", "The first three moduli are a polycrystal's, as Hill's means of Reuss's and Voigt's bounds, and they give the sound speeds and the Debye temperature. The hydrostatic bulk modulus is a single crystal's, in the limit of zero pressure. The minimum conductivity is Cahill's estimate of what vibrations alone would carry in the same solid fully disordered, at high temperature, and isn't the crystal's.", "An elastically stable crystal can still have unstable vibrations.", "The remaining notes are on the crystal's structure and ground state.", "The gap of a halide in r²SCAN is typically 25 to 35% too narrow, by our tests."], "structure": {"cell": {"a": 7.407, "c": 7.223}, "sites": [["Ba", "3a", 0, 0, 0], ["Ti", "3b", 0, 0, 0.5], ["F", "18h", 0.1163, 0.8837, 0.6562]], "relaxed_in": "r²SCAN", "starting_structure": "a calculated one from the Materials Project"}, "values": {"bulk_modulus_GPa": 58.7, "shear_modulus_GPa": 26.9, "young_modulus_GPa": 69.9, "poisson_ratio": 0.3, "elastically_stable": true, "elastic_constants_GPa": {"C11": 104, "C12": 43.8, "C13": 28.2, "C33": 120, "C44": 18.3, "C14": -1.8}, "density_g_per_cm3": 4.34, "hydrostatic_bulk_modulus_GPa": 58.7, "bulk_modulus_bounds_GPa": [58.7, 58.7], "shear_modulus_bounds_GPa": [25.2, 28.5], "universal_anisotropy_index": 0.65, "bulk_over_shear_modulus": 2.18, "young_moduli_along_x_y_z_GPa": [82.8, 82.8, 109], "linear_compressibilities_along_x_y_z_per_TPa": [5.68, 5.68, 5.68], "longitudinal_sound_speed_km_per_s": 4.66, "transverse_sound_speed_km_per_s": 2.49, "mean_sound_speed_km_per_s": 2.78, "debye_temperature_K": 341, "minimum_lattice_thermal_conductivity_W_per_m_K": 0.91}, "ground_state": {"method": "r²SCAN", "program": "dft", "energy_above_hull_meV_per_atom": 0, "magnetic_order": "none"}, "run_times": {"this_property": ["r²SCAN relaxation in a fixed cell for the elastic constants, 4 runs (8 atoms, 160 k-points, 4 steps): 11 to 16 s each on 16 vCPUs, summing to 53 s."]}}